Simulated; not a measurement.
{"step": "AlH3(N(CH3)3)* → AlH3* + N(CH3)3*", "covered_by": "CO*, 4 in the cell, or 4.3 a nm²", "face": "NiAl(110)", "about": "Part of a network of reactions for the thermal atomic layer deposition of NiAl on itself. The slab was cut from the crystal at rev-vdW-DF2's lattice (a = 2.881 Å), and is 6.2 Å thick, with its lowest 50% of atoms held and Al and Ni outermost. In rev-vdW-DF2 it had the lowest surface energy of 8 endings of 5 low-index faces that aren't polar, each in its smallest cell, at chemical potentials midway between those of the film's equilibria with its two neighbouring solids. In rev-vdW-DF2's tests of this slab with Cl, CO and an adatom, a finer k-mesh than the energies' moved an energy of adsorption by up to 0.02 eV (1.2%), a wider cell (where the site was the same) by 0.01 eV (1.1%), and more held layers by 0.04 eV (2.9%), where the percentages are of those energies' mean size.", "method": "Plane-wave PAW DFT in our DFT code. rev-vdW-DF2 made the structures and vibrations, from starts that learned potentials proposed, and r²SCAN+rVV10, optB88-vdW and RPBE are single points on those structures. optB88-vdW is close kin to rev-vdW-DF2, so their agreement shows little. RPBE has no dispersion, so it binds large fragments too weakly, to the slab and to each other. A star marks what is adsorbed. Energies are electronic, with no zero-point energy unless they say so. PET-MAD ran with D3 dispersion. The slab is Al32Ni32, with its lowest 32 atoms held, in a cell of 0.94 nm² by 25 Å, with a dipole correction. Its k-mesh is 2×2 shifted for structures and 3×3 for energies, which are extrapolated from a Gaussian smearing of 0.2 eV. Each energy had a search for lower electronic states. rev-vdW-DF2's also tested for a magnet, and the other methods have spin only where it found one. In a bond or a structure the slab's atoms are marked (s) and the layer's (l), and z is from the slab's highest atom under the layer alone. Atoms count as bonded within 1.22 times the sum of their covalent radii plus 0.1 Å, and hollows of different stacking aren't told apart. Wavenumbers are with the slab held still, so by the reduced mass the stretch of a bond to one of its atoms is too low, by up to about half where that atom is much the lighter. The layer is held still too, so the stretch of a heavy atom's bond to one of its light atoms can be several times too low. The layer's copies are spectators, and whatever the equation names is added to them. Every structure has that same count, which stay whole on the slab but are arranged anew, and its energy is taken against the layer alone, as its own search arranged it, which needn't be the lowest way. What is added can squeeze the spectators into the rest of a small cell, which can cost more than on a wide face at this coverage. Only a metal atom that is added, bare or in a complex, may bond to spectators, and not if one of its ligands is their like. Any other bond to one counts as another species, and so as another step. Whether such a layer would form, or last at a process's temperature, isn't tested here. Each reactant and product is at its lowest found, in a cell of its own with the whole layer. But AlH3(N(CH3)3)* was sought by landing the free molecule, so a lower form may lie behind a barrier. A path may pass through such a form, and the values still count from the given one.", "the_layer_alone_in_rev-vdW-DF2": {"copies_by_their_bonds": {"C to 1 Ni": 4}}, "search": "The learned potential PET-MAD began 18 scans and 40 guesses with the bonds half made, tried tops in 64 further arrangements of the spectators, and refined the lowest. DFT tried 2 of its lowest paths, and a lower one may exist. Moves between sites, of the spectators too, are taken to be faster than the step.", "known_errors": ["Against 15 barriers of small molecules on Ru, Rh, Ir and NiAl, derived from measurements (three are those of functionals that match molecular beams, one of them RPBE), the mean absolute error was 0.41 eV (46% of the mean size) in rev-vdW-DF2, 0.50 (55%) in r²SCAN+rVV10, 0.35 (39%) in optB88-vdW and 0.16 (18%) in RPBE. On average rev-vdW-DF2 put the 7 from the gas 0.56 eV (77%) too low, the 5 splittings on the surface 0.29 eV (31%) too low and the 3 recombinations 0.28 eV (22%) too high. In rev-vdW-DF2, 29 differences between them of over 0.2 eV (0.87 on average) were 58% off, and 86% had the right sign. So rev-vdW-DF2 missed our pass mark (0.2 eV and 25%, with differences under 50% off and 85% right in sign). RPBE met it. Trends between faces are barely tested. No measured case had a halogen, a precursor or a large ligand, or was on Mo or a silicide.", "In all 26 whole reactions that were checked against tabulated enthalpies (of metal halides, carbonyls and RuO₄), all four methods put the way from the gaseous precursor to the film too far uphill, by a mean 1.6 to 1.9 eV a molecule (47% to 57% of the mean size). Their spread doesn't show this error, and how it's shared among the steps is unknown.", "That check is of clean faces. Among spectators only two values were checked, water's binding among O on Ru and CO's barrier to burning among O on Rh (with 0.44 of a layer, against the measured 0.5), and the mean absolute error was 0.18 eV (20% of the mean size) in rev-vdW-DF2, 0.33 (37%) in r²SCAN+rVV10, 0.18 (21%) in optB88-vdW and 0.27 (30%) in RPBE. These are too few for a pass.", "A lower arrangement may exist. A fragment that is no step's reactant has seldom had such a start.", "It found one for 1 of the 2 that had none.", "In 14 random cases with no spin in the narrower cells, VASP's r²SCAN+rVV10 gave the saddles' heights over their two ends within 0.008 eV of this program's on average (1.0% of their mean size), and 0.04 eV at worst."], "outcome": "The top is a saddle that was converged on DFT's forces, with a negative curvature along its mode. DFT relaxations from its two sides gave the structures before and after it. Those could stop at 0.05 eV/Å, so either may be a shelf and no true minimum.", "top_above_the_reactants_eV": {"covered": {"rev-vdW-DF2": 0.91, "r²SCAN+rVV10": 0.99, "optB88-vdW": 0.92, "RPBE": 0.73, "range": "0.26 eV, 29% of their mean size (0.08 eV without RPBE)"}}, "top_above_the_free_molecule_eV": {"covered": {"rev-vdW-DF2": -1.16, "r²SCAN+rVV10": -1.46, "optB88-vdW": -1.11, "RPBE": -0.11, "range": "1.35 eV, 141% of their mean size (0.35 eV without RPBE)", "signs": "agree"}}, "entrance": "PET-MAD pressed the molecule through the layer onto the slab and lifted it off in several ways, and DFT relaxed only the highest point of the lowest one or two, with the height of its centre held and springs that keep its bonds from stretching far, which can raise it. A point whose layer then moved by over 0.8 Å is passed over, so the easiest way in may be lower. It lay 3.5 Å from the slab, and at -0.34 eV against the free molecule in rev-vdW-DF2. So no clear barrier over the gas was seen, but the potential may hide one further in. The layer moved by up to 0.3 Å in that relaxation, so a point further in may lie higher.", "rates": {"about": "By transition-state theory, at kT/h over the highest in free energy of the top and the two sides, with no tunnelling, diffusion or count of equivalent paths. Where two fragments meet, a constant is per site, and is to be multiplied by both coverages. The adsorbate's atoms vibrate harmonically on a rigid slab, with imaginary modes and those under 50 cm⁻¹ raised to that, which understates the entropy of what is loosely bound. They leave out the layer's own vibrations and the entropy of its arrangements. The products apart have no energy here, so no rise to them is counted.", "°C": [200, 300, 400], "forward": {"rev-vdW-DF2_zero_point_change_to_the_top_eV": -0.11, "rev-vdW-DF2_prefactor_over_the_top_at_300_°C_per_s": "1.9e+13", "log10_rate_constant_per_s": {"rev-vdW-DF2": [4.6, 6.2, 7.3], "r²SCAN+rVV10": [3.8, 5.5, 6.7], "optB88-vdW": [4.5, 6.1, 7.3], "RPBE": [6.5, 7.8, 8.7], "range": [2.7, 2.3, 2.0], "range_without_RPBE": [0.8, 0.7, 0.6]}}, "from_the_gas": {"about": "Of an ideal gas that is trapped at every collision, and then either leaves or takes this step, on 15 sites a nm². It assumes a free way to where the path begins, which may be a ready hole in the layer, so the real chance may be orders of magnitude lower.", "collisions_per_site_and_s_at_10_Pa": [8600.0, 7800.0, 7200.0], "log10_chance_per_collision_if_the_way_in_is_free": {"rev-vdW-DF2": [0.0, 0.0, 0.0], "r²SCAN+rVV10": [0.0, 0.0, 0.0], "optB88-vdW": [0.0, 0.0, 0.0], "RPBE": [-3.0, -3.1, -3.2], "range": [3.0, 3.1, 3.2], "range_without_RPBE": [0.0, 0.0, 0.0]}}}, "in_rev-vdW-DF2": {"apart": {"AlH3(N(CH3)3)*": "Al to 2 Al and 2 Ni; H to 1 Ni (×2)"}, "along_the_path": {"before": {"eV_against_the_top_on_the_structures_mesh": -0.87, "parting_Al1–N6_Å": 2.07, "bonded": "Al to 1 Al and 2 Ni; H to 1 Ni (×2)"}, "top": {"eV_against_the_top_on_the_structures_mesh": 0.0, "parting_Al1–N6_Å": 3.3, "bonded": "Al to 2 Al and 2 Ni; H to 1 Ni (×2)"}, "after": {"eV_against_the_top_on_the_structures_mesh": -0.25, "parting_Al1–N6_Å": 4.24, "bonded": "Al to 2 Al and 2 Ni; N to 1 Al; H to 1 Ni (×2)"}}, "at_the_top": {"bonds_to_the_slab_Å": {"Al1–Ni(s)": [2.37, 2.41], "Al1–Al(s)": [2.72, 3.15], "H16–Ni(s)": [1.58], "H17–Ni(s)": [1.57]}, "own_bonds_Å": {"C2–N6": 1.46, "N6–C7": 1.46, "N6–C11": 1.46, "Al1–H15": 1.58, "Al1–H16": 1.83, "Al1–H17": 1.84}, "bader_charge_e": 0.24, "bader_charges_e": {"Al1": 1.86, "C2": 0.32, "N6": -0.96, "C7": 0.33, "C11": 0.33}, "work_function_eV": {"the_layer_alone": 5.25, "with_it": 4.65}, "wavenumbers_cm-1": "13i 53 66 79 89 115 152 170 260 274 284 291 357 380 385 414 424 429 526 819 897 952 1024 1026 1039 1077 1083 1164 1254 1259 1386 1390 1423 1425 1430 1433 1448 1456 1458 1494 1530 1907 2827 2831 2843 2936 2945 2987 2995 3030 3034", "to_the_nearest_spectators_Å": ["H4–O(l) 2.49", "H16–C(l) 2.84", "C7–O(l) 3.06"]}}, "notes": ["The clean face's top is no saddle."], "run_times": ["a search for a fragment's layers with the learned potential PET-MAD (104 atoms): 2,151 s on 16 vCPUs (AMD EPYC).", "anneals by molecular dynamics, and relaxations with a learned potential, and not DFT (72 atoms): 95 s on one shared H100.", "relaxations with a learned potential, and not DFT (72 atoms): 1 s on one shared H100.", "rev-vdW-DF2 relaxation of a slab in our DFT code, 5 runs (72 atoms): 40 to 145 s each on 16 vCPUs (AMD EPYC).", "rev-vdW-DF2 single point on a slab in our DFT code, with a search for lower electronic states, 4 runs (72 to 89 atoms): 35 to 429 s each on 16 vCPUs (AMD EPYC, Intel Xeon).", "a search for a fragment's poses with the learned potential PET-MAD (81 atoms): 918 s on 16 vCPUs (AMD EPYC).", "a search for a step's saddles with the learned potential PET-MAD, 2 runs (81 to 89 atoms): 1,407 to 2,309 s each on 16 vCPUs (AMD EPYC, Intel Xeon).", "a search for a fragment's poses among spectators with the learned potential PET-MAD (89 atoms): 847 s on 16 vCPUs (AMD EPYC).", "rev-vdW-DF2 search for a saddle and its ends in our DFT code, with the learned potential PET-MAD choosing the steps (89 atoms): 522 s on 16 vCPUs (AMD EPYC).", "r²SCAN+rVV10 single point on a slab in our DFT code, with a search for lower electronic states, 2 runs (72 to 89 atoms): 92 to 113 s each on 16 vCPUs (AMD EPYC).", "optB88-vdW single point on a slab in our DFT code, with a search for lower electronic states, 2 runs (72 to 89 atoms): 43 to 130 s each on 16 vCPUs (AMD EPYC, Intel Xeon).", "RPBE single point on a slab in our DFT code, with a search for lower electronic states, 2 runs (72 to 89 atoms): 25 to 56 s each on 16 vCPUs (AMD EPYC).", "rev-vdW-DF2 force constants of an adsorbate by finite differences in our DFT code, 3 runs (89 atoms): 326 to 1,412 s each on 16 vCPUs (AMD EPYC, Intel Xeon)."]}